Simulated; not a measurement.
{"formula": "BaAg2SnSeS3", "space_group": "P1", "property": "point defect", "of": {"defect": "Sr on Ag's site", "site": ["Ag", "1a", 0.3861, 0.356, 1.0005]}, "method": {"name": "r²SCAN+rVV10 supercell at one k-point, searched from several starting structures in PBEsol, corrected for its size, and set against HSE06's band edges", "program": "VASP 6.6.1, with our DFT code for the band edges and the permittivity, and pydefect 0.10.1 for the correction"}, "notes": ["Charges from +1 to −3 were calculated, in a supercell of 48 atoms whose images lie 10.9 Å apart. There, at one mean-value k-point, away from Γ, VASP relaxed 20 defect structures with PBEsol, and then, with r²SCAN+rVV10, the best at each charge that the defect held. A relaxation stops, often at its first step in the second functional, once it is predicted to gain under 4 meV more in the first or 8 meV in the second, and that gain is counted. One that runs out of steps may have up to 50 meV left. The size correction (after Kumagai and Oba) uses a static permittivity of 10.1 to 14.6 by axis. Of two sites it is on the one that is lowest at a charge of +1, by 0.15 eV in PBEsol. Its other charges were started only there, and on another site its levels may differ.", "This Sr has its usual valence at a charge of +1, so at −1 the last electrons may be trapped on the host's atoms beside it. Only the nearest neighbours are listed, so longer bonds may be left out.", "The remaining notes are on the crystal's structure and ground state.", "r²SCAN+rVV10 puts Cu's and Ag's filled d levels too high, so such a compound's gap is typically 0.6 to 1.1 eV too narrow, and can close."], "caution": "Some of these results are doubtful; see the notes after them.", "structure": {"cell": {"a": 6.4, "b": 6.44, "c": 6.487, "alpha": 115.2, "beta": 111.86, "gamma": 101.19}, "sites": [["Ag", "1a", 0, 0, 0], ["Ag", "1a", 0.3861, 0.356, 1.0005], ["Ba", "1a", 0.7019, 0.1931, 0.512], ["Sn", "1a", 0.1956, 0.6853, 0.4907], ["Se", "1a", 0.2312, 0.7214, 0.9069], ["S", "1a", 0.1741, 0.0612, 0.5101], ["S", "1a", 0.5612, 0.6531, 0.4849], ["S", "1a", 0.8306, 0.3162, 0.105]], "relaxed_in": "r²SCAN+rVV10", "starting_structure": "a calculated one from the Open Quantum Materials Database"}, "values": {"stable_charges": null, "transition_levels": null, "formation_energy_with_fermi_level_at_valence_band_top_eV": null, "formation_energy_with_fermi_level_in_mid_gap_eV": null}, "ground_state": {"method": "r²SCAN+rVV10", "program": "our DFT code", "energy_above_hull_meV_per_atom": 4, "magnetic_order": "none"}, "notes_on_the_results": {"notes": ["The band edges are HSE06's, by our DFT code, 1.2 eV apart. Aligned by the mean electrostatic potential, HSE06's valence-band top lies 0.37 eV below r²SCAN+rVV10's, and its conduction-band bottom 0.21 eV above r²SCAN+rVV10's, whose gap is 0.62 eV with the supercell's settings. These values leave out spin–orbit coupling, which hardly changes the ground state's gap. Unless it is said below, a deep level stays put while those edges move, so its depth changes by that edge's shift.", "The defect's levels aren't settled, since at a charge of −3 the whole cell rearranged. Started from the same rearrangement, the perfect supercell gains nothing that matters in PBEsol, so the rearrangement is the defect's own, and reaches too far for this cell.", "The study goes on without counting those runs of the defect, so none of the numbers below is settled. That leaves no calculated state at a charge of −3, though one there may be stable. It may lie far lower, so any formation energy below may be far too high, and any charge beyond those that were calculated is a guess. As the Fermi level rises through the gap, the defect's charge goes from +1 to −1. (+1/−1) lies 0.83 eV above the valence-band top and 0.38 eV below the conduction-band bottom. It takes more than one electron at once (negative U), and there the charge 0 lies 0.14 eV higher with its electron self-trapped (and its self-interaction taken out). A missing state could only deepen the donor level.", "At a charge of +1, it has 4 S at 2.82 to 3.18 Å, 2 Se at 3.10 to 3.22 Å and 1 Ag at 3.35 Å, where Ag had 3 S at 2.49 to 2.76 Å, 1 Se at 2.93 Å and 1 Ag at 3.03 Å, and lies 0.4 Å off the site, and one Ag atom has moved 0.7 Å away from the defect's site. At a charge of −1, it has 5 S at 2.89 to 3.20 Å, 1 Se at 2.94 Å and 1 Ag at 3.48 Å, where Ag had 3 S at 2.49 to 2.76 Å, 1 Se at 2.93 Å and 1 Ag at 3.03 Å (of which 1 Ag is now 4.99 Å away), and lies 1.7 Å off the site, and one Se atom has moved 0.9 Å off its site.", "Formation energy, not settled: 1.50 eV with the Fermi level in mid-gap (0.90 eV at the valence-band top and 1.35 eV at the conduction-band bottom), under the conditions of growth that favour the defect most, with chemical potentials, counted from the elements at 0 K, of −4.38 eV for Sr and 0.00 eV for Ag, in equilibrium with elemental Ag, solid BaAg₂SnS₄ from the Materials Project, solid SrS from the Materials Project and solid BaSnS₃ from the Materials Project. These energies put the crystal 4 meV per atom above its competing phases of other formulas, which is within the functional's error, so it is taken as level with them, which narrows the chemical potentials' range or fixes them.", "At a charge of 0 the defect can capture a hole from the valence-band top, which frees 0.97 eV. Its luminescence isn't settled, since its levels aren't, so these numbers are only for information. The atoms then move, by 3.9 amu^½ Å in mass-weighted distance, and give 0.63 eV to phonons, so the emission peaks at 0.33 eV. Of that relaxation, 0.10 eV is the correction for the cell's size, mostly for the ions' polarisation beyond it. The motion and its forces are only those within the cell. By the forces that set off that motion, the phonons' mean energy is 28 meV, and so the Huang–Rhys factor is 22. That makes the band 0.31 eV wide at half its height in the cold, and 0.45 eV at 300 K. The two states' parabolas cross 0.04 eV up, which is the classical barrier to capture without light. Any error in HSE06's gap passes into these energies. This capture is at the level (+1/0), 0.97 eV above the valence-band top and 0.24 eV below the conduction-band bottom. That isn't among the levels above, since the state at a charge of 0 misses being stable by 0.14 eV where it comes nearest. In that state the electron traps itself. 29% of its orbital is on one Sn, with 15% on one Se and 37% in all on three S nearby. The Sn's 3 bonds to S, of 2.41 Å, lengthen by between 0.13 and 0.19 Å, and its bond to Se, of 2.52 Å, lengthens by 0.15 Å.", "At a charge of −3 at least one starting structure didn't settle, or rearranged the whole cell, and is left out.", "These further numbers aren't settled. A state at a charge of −3 isn't counted, since the whole cell rearranged. If it is counted, then by r²SCAN+rVV10's own states, at +1, 0, −1, −2 and −3, without the trapped one, the uncounted state at a charge of −3 misses being stable by 0.19 eV."], "on_the_method": {"known_error": "Twenty donors' levels were 0.15 eV from measured ones on average, but the seven deeper than 0.1 eV were 0.4 off and the worst 1.4; formation energies were 0.5 eV off for Schottky and Frenkel pairs, nearly all in halides, and a like calculation of neutral oxygen vacancies was 0.8 eV off."}}, "run_times": {"this_property": ["Our DFT code, r²SCAN single point (8 atoms, 4×4×4 k-mesh): 13 s on 4 vCPUs (AMD EPYC).", "Our DFT code, r²SCAN single point (8 atoms, 6×6×6 k-mesh): 13 s on 16 vCPUs (AMD EPYC).", "Our DFT code, r²SCAN single point with band energies (8 atoms, 5×5×5 k-mesh, bands at 373 k-points): 24 s on 16 vCPUs (AMD EPYC).", "Our DFT code, r²SCAN single point with band energies, 2 runs (8 atoms, 5×5×5 k-mesh): 21 s (bands at 15 k-points) and 25 s (bands at 30 k-points) on 4 vCPUs (AMD EPYC).", "Our DFT code, HSE06 single point with band energies (8 atoms, 100 k-points, bands at 2 k-points): 5.1 min on 16 vCPUs (AMD EPYC).", "Our DFT code, r²SCAN single point with band energies (8 atoms, 5×5×5 k-mesh, bands at 4 k-points): 26 s on 4 vCPUs (AMD EPYC).", "Our DFT code, r²SCAN DFPT Γ-point phonons, permittivity and Born charges with their ground state (8 atoms, 5×5×5 k-mesh, further k-points of its own for the field's response): 73 s on 16 vCPUs (AMD EPYC).", "pydefect, finite-size charge corrections, 26 runs: 2 to 4 s each on 4 vCPUs (AMD EPYC), summing to 62 s.", "Its runs, timed or not, include those on the perfect crystal, and any on an element, but not those behind its hull of competing phases."]}}